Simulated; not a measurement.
{"material": "Fe(110) on SrSnO₃(001) (orthorhombic perovskite structure)", "family": "metal films on oxides and halides", "design": {"metal": "Fe(110)", "substrate": "SrSnO3(001)"}, "interface": "Fe(110) on SrSnO₃(001) (orthorhombic perovskite structure)", "metal_structure": "bcc", "model": "A clean film on a clean face, at 0 K. It is strained to a common cell with at least six of its atoms to a layer, and never to a smaller one or a multiple of that, even where the two lattices match, so it usually meets the face at many different sites. The work of adhesion is the work to part them, or twice the metal's surface energy if that is less. The contact angle follows from it by the Young–Dupré equation.", "method": "r²SCAN+rVV10 with PAW at 450 eV, in the DFT code. The learned potential PET-MAD searched for the face's reconstruction and the film's placing, and DFT relaxed the lowest that it found, with the ceramic's lower half held and the film's outer layers rigid. There is no dipole correction. Each material's crystal and surface energy, and an insulator's band edges, were calculated once beforehand, and aren't among this design's timed runs.", "check_against_measurements": {"summary": "The work of adhesion was compared with published wetting, mostly read at second hand (Harding 1970, Ogino 1973, Li 1992, Gladkikh 2015, and others). Nearly all is of liquid drops, whose works were divided by 0.78, the median ratio of the liquids' measured tensions to the calculated surface energies. On 46 pairs, changes were 0.73 J/m² off, against 0.84 for predicting none, but changes of substrate alone were no better than predicting none, and Fe, Co and Ni on silica came out about 1 J/m² too low. So the least change is supported only for a change of metal. A single contact angle, fitted to all pairs, does better, at 0.60. Pairs that reacted in the laboratory were left out, though some are allowed here, such as Ti on MgO. The angle was not scored, and the height and the barrier are unchecked. Three pairs that were found later, on Y₂O₃ and BaTiO₃, were missed by 0.4 to 0.6 J/m², and leave those figures nearly as they are. Only 16 of the listed crystals were compared, so the rest are unchecked, as are films of Sb, Bi and compounds.", "properties": {"work of adhesion": {"bar": "missed, with an error in a change of 0.73 J/m² where at most 0.45 was allowed, and 73% of signs right where 80% were needed", "least_change_taken_as_resolved": "0.8 J/m²"}}, "failed": {"a work of adhesion's change between two substrates": "an error in a change of 0.68 J/m², against a bar of 0.45 and 0.60 for predicting no change"}}, "warnings": ["A barrier below about 1 eV may be no barrier at all, since r²SCAN's Fermi level stops near its own conduction edge, which lies up to 0.8 eV below HSE06's.", "PET-MAD has no spin and distorts iron films, so this placing is little better than random. A defect left in the film can lower the work by about 0.25 J/m².", "The pair was screened for reactions by a potential with no spin, which can miss this metal's."], "caution": "Some of these results are doubtful; see the notes after them.", "work_of_adhesion_J_per_m2": 2.66, "work_to_part_J_per_m2": 2.66, "work_to_part_before_sides_relax_J_per_m2": 5.05, "work_to_part_by_PET_MAD_J_per_m2": 2.78, "given_back_as_sides_relax_J_per_m2": {"film": 0.06, "ceramic": 2.33}, "contact_angle_degrees": 94, "metal_surface_energy_J_per_m2": 2.84, "ceramic_surface_energy_mean_of_both_faces_J_per_m2": 1.62, "first_layer_above_highest_ceramic_atom_angstrom": 1.25, "first_layer_to_nearest_ceramic_atom": {"Fe–O": {"least_angstrom": 1.95, "mean_angstrom": 2.17, "film_atoms": 8, "film_atoms_near_the_least": 7, "near_means_within_angstrom": 0.35}, "Fe–Sr": {"least_angstrom": 3.01, "mean_angstrom": 3.52, "film_atoms": 8, "film_atoms_near_the_least": 2, "near_means_within_angstrom": 0.35}, "Fe–Sn": {"least_angstrom": 2.91, "mean_angstrom": 3.28, "film_atoms": 8, "film_atoms_near_the_least": 6, "near_means_within_angstrom": 0.35}}, "in_the_top_angstrom_of_a_cell_of_the_bare_face": "3 O and 2 Sr", "area_angstrom2": 46.1, "film_principal_strains": [0.0007, -0.001], "angle_as_laid_between_film_shortest_in_plane_bond_and_face_shortest_repeat_degrees": 54.7, "k_mesh": [5, 3, 1], "electron_barrier_with_HSE06_edges_eV": 0.02, "ceramic_HSE06_gap_on_its_mesh_eV": 3.64, "barrier_range_over_the_middle_atoms_eV": 0.48, "barrier_definition": "The bulk's HSE06 conduction edge, lined up on the electrostatic potential at the slab's middle atoms, less the slab's r²SCAN+rVV10 Fermi level. The range is the span of those atoms' line-ups. That span is between single sites of a thin, relaxed slab, and isn't the mean's error. In 173 test designs the innermost atoms alone moved the mean by at most about 0.25 eV.", "bulk_HSE06_and_r2SCAN_edges_seconds_on_16_CPUs": 79, "crystals": ["SrSnO₃ is indexed in Pnma, with a = 5.713 Å, b = 8.066 Å, c = 5.703 Å, as DFT relaxed it. It started from the Crystallography Open Database's entry 9014162, which PET-MAD relaxed first."], "structure_relaxed_by_PET_MAD": {"cell_angstrom": [[5.713, 0.0, 0.0], [0.0, 8.066, 0.0], [0.0, 0.0, 28.795]], "elements": ["O", "O", "O", "Sr", "Sn", "Sn", "Sr", "O", "O", "O", "O", "O", "O", "Sr", "Sn", "Sn", "Sr", "O", "O", "O", "O", "O", "O", "Sr", "Sn", "Sn", "Sr", "O", "O", "O", "O", "O", "O", "Sr", "Sn", "Sn", "Sr", "O", "O", "O", "Fe", "Fe", "Fe", "Fe", "Fe", "Fe", "Fe", "Fe", "Fe", "Fe", "Fe", "Fe", "Fe", "Fe", "Fe", "Fe", "Fe", "Fe", "Fe", "Fe", "Fe", "Fe", "Fe", "Fe", "Fe", "Fe", "Fe", "Fe", "Fe", "Fe", "Fe", "Fe"], "positions_angstrom": [[4.584, 3.951, 5.5], [4.584, 0.073, 5.5], [2.585, 6.045, 6.09], [0.027, 2.012, 6.402], [2.982, 8.012, 6.592], [2.982, 4.078, 6.592], [5.703, 6.045, 6.175], [2.601, 2.013, 6.692], [1.198, 4.247, 7.628], [1.197, 7.845, 7.628], [3.991, 4.28, 8.316], [3.99, 7.815, 8.317], [5.606, 2.014, 8.949], [2.68, 6.046, 9.419], [0.018, 0.004, 9.339], [0.018, 4.025, 9.338], [2.989, 2.015, 9.396], [0.127, 6.048, 9.71], [1.616, 3.747, 10.606], [1.616, 0.286, 10.606], [4.529, 3.852, 11.045], [4.537, 0.176, 11.052], [2.74, 6.047, 11.968], [0.154, 2.023, 12.103], [2.887, -0.008, 12.216], [2.886, 4.028, 12.233], [5.642, 6.042, 12.244], [2.84, 2.013, 12.475], [1.332, 4.196, 13.675], [1.348, 7.92, 13.663], [4.181, 4.423, 13.828], [4.154, 7.724, 13.872], [5.39, 2.036, 14.487], [2.659, 6.018, 14.868], [-0.057, 8.185, 15.208], [-0.09, 3.967, 15.214], [2.835, 1.872, 14.86], [5.897, 6.089, 15.683], [2.83, 3.698, 16.49], [2.843, -0.049, 16.593], [7.369, 4.424, 17.769], [5.603, 2.618, 17.54], [6.98, 8.664, 17.49], [5.839, 6.322, 17.675], [4.069, 4.591, 17.591], [8.712, 2.388, 17.859], [4.434, 8.507, 17.627], [8.489, 6.612, 17.739], [8.752, 3.992, 19.55], [6.987, 2.086, 19.394], [8.483, 8.251, 19.424], [7.266, 5.994, 19.498], [5.612, 4.146, 19.34], [4.522, 1.943, 19.467], [5.9, 7.985, 19.417], [4.228, 6.13, 19.424], [7.19, 4.661, 21.276], [5.761, 2.644, 21.276], [7.19, 8.694, 21.276], [5.761, 6.678, 21.276], [4.333, 4.661, 21.276], [8.618, 2.644, 21.276], [4.333, 8.694, 21.276], [8.618, 6.678, 21.276], [8.618, 4.661, 23.295], [7.19, 2.644, 23.295], [8.618, 8.694, 23.295], [7.19, 6.678, 23.295], [5.761, 4.661, 23.295], [4.333, 2.644, 23.295], [5.761, 8.694, 23.295], [4.333, 6.678, 23.295]]}, "structure_relaxed_by_DFT": {"cell_angstrom": [[5.713, 0.0, 0.0], [0.0, 8.066, 0.0], [0.0, 0.0, 28.795]], "elements": ["O", "O", "O", "Sr", "Sn", "Sn", "Sr", "O", "O", "O", "O", "O", "O", "Sr", "Sn", "Sn", "Sr", "O", "O", "O", "O", "O", "O", "Sr", "Sn", "Sn", "Sr", "O", "O", "O", "O", "O", "O", "Sr", "Sn", "Sn", "Sr", "O", "O", "O", "Fe", "Fe", "Fe", "Fe", "Fe", "Fe", "Fe", "Fe", "Fe", "Fe", "Fe", "Fe", "Fe", "Fe", "Fe", "Fe", "Fe", "Fe", "Fe", "Fe", "Fe", "Fe", "Fe", "Fe", "Fe", "Fe", "Fe", "Fe", "Fe", "Fe", "Fe", "Fe"], "positions_angstrom": [[4.584, 3.951, 5.5], [4.584, 0.073, 5.5], [2.585, 6.045, 6.09], [0.027, 2.012, 6.402], [2.982, 8.012, 6.592], [2.982, 4.078, 6.592], [5.703, 6.045, 6.175], [2.601, 2.013, 6.692], [1.198, 4.247, 7.628], [1.197, 7.845, 7.628], [3.991, 4.28, 8.316], [3.99, 7.815, 8.317], [5.606, 2.014, 8.949], [2.68, 6.046, 9.419], [0.018, 0.004, 9.339], [0.018, 4.025, 9.338], [2.989, 2.015, 9.396], [0.127, 6.048, 9.71], [1.616, 3.747, 10.606], [1.616, 0.286, 10.606], [4.524, 3.842, 11.017], [4.53, 0.191, 11.022], [2.721, 6.053, 11.932], [0.16, 2.024, 12.11], [2.895, -0.001, 12.219], [2.896, 4.037, 12.226], [5.662, 6.052, 12.286], [2.854, 2.018, 12.464], [1.352, 4.164, 13.631], [1.351, 7.95, 13.633], [4.195, 4.437, 13.784], [4.175, 7.69, 13.801], [5.333, 2.029, 14.456], [2.696, 6.037, 14.906], [-0.075, 8.188, 15.17], [-0.079, 3.941, 15.181], [2.816, 1.974, 14.878], [5.857, 6.075, 15.57], [2.847, 3.929, 16.462], [2.838, -0.048, 16.498], [7.137, 4.386, 17.724], [5.693, 2.404, 17.74], [7.096, 8.46, 17.724], [5.698, 6.38, 17.562], [4.251, 4.393, 17.732], [8.554, 2.384, 17.862], [4.294, 8.45, 17.736], [8.57, 6.457, 17.923], [8.561, 4.451, 19.796], [7.108, 2.436, 19.797], [8.556, 8.492, 19.802], [7.109, 6.467, 19.783], [5.7, 4.46, 19.743], [4.298, 2.431, 19.798], [5.706, 8.484, 19.758], [4.3, 6.47, 19.785], [7.131, 4.463, 21.8], [5.703, 2.446, 21.8], [7.131, 8.496, 21.8], [5.703, 6.479, 21.8], [4.275, 4.463, 21.8], [8.56, 2.446, 21.8], [4.275, 8.496, 21.8], [8.56, 6.479, 21.8], [8.56, 4.463, 23.818], [7.131, 2.446, 23.818], [8.56, 8.496, 23.818], [7.131, 6.479, 23.818], [5.703, 4.463, 23.818], [4.275, 2.446, 23.818], [5.703, 8.496, 23.818], [4.275, 6.479, 23.818]]}, "notes_on_the_results": {"warnings": ["This interface has reacted: the film has pulled 1 O out of place, breaking each one's shortest bond to the ceramic. So these works are not those of an intact interface.", "The ceramic's top, from which the height is taken, is at its highest O, and 0.40 Å above the bare face's. Of the atoms in its outer 1 Å, 2 of 3 O have risen by 0.36 to 0.40 Å, 2 of 2 Sn have risen by 0.16 to 0.17 Å and 2 of 2 Sr have sunk by 0.32 to 0.53 Å. The rest have kept their heights within 0.1 Å.", "Relaxed from where they part, the two sides would give 2.92 J/m². The work to part is less, since a side lies lower when it's relaxed as it was first made."]}, "run_times": ["search of a film's placings with PET-MAD (72 atoms): 87 s on 16 vCPUs (AMD EPYC).", "r²SCAN+rVV10 relaxation of a slab, 6 runs (32 to 72 atoms): 158 to 905 s each on 16 vCPUs (AMD EPYC, Intel Xeon).", "r²SCAN+rVV10 levels of a slab (72 atoms): 225 s on 16 vCPUs (Intel Xeon)."]}